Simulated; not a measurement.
{"formula": "Hf4InGeC2", "space_group": "P-6m2", "property": "electric field gradients and quadrupole couplings", "method": {"name": "r²SCAN", "program": "dft", "known_error": "In our tests on 74 crystals, 83 quadrupole couplings of various elements lay typically 10% from the measured ones, and within 25% four times in five, though small ones can be far off."}, "notes": ["The gradients are for atoms at rest. Vzz is the tensor's principal value of largest size. A coupling is the size of eQVzz/h, for the isotope's tabulated quadrupole moment Q (Stone, IAEA, INDC(NDS)-0833, 2021). A site's number counts its element's sites in the structure's order.", "Spin–orbit coupling is left out, which can move the gradients at and beside Hf and In. In our tests it moved some heavy elements' by next to nothing, and Bi's in Bi₂Se₃ by over half."], "caution": "Some of these results are doubtful; see the notes after them.", "structure": {"cell": {"a": 3.307, "c": 14.121}, "sites": [["Hf", "2g", 0, 0, 0.3494], ["Hf", "2h", "1/3", "2/3", 0.1752], ["In", "1a", 0, 0, 0], ["Ge", "1d", "1/3", "2/3", 0.5], ["C", "2i", "2/3", "1/3", 0.2614]], "relaxed_in": "r²SCAN", "starting_structure": "a calculated one from the Open Quantum Materials Database"}, "values": {"sites": {"Hf1": {"Vzz_1e21_V_per_m2": 4.22, "asymmetry": 0.0, "isotope": "177Hf", "quadrupole_coupling_size_MHz": 344, "highest_NQR_line_MHz": 73.7}, "Hf2": {"Vzz_1e21_V_per_m2": 11.3, "asymmetry": 0.0, "isotope": "177Hf", "quadrupole_coupling_size_MHz": 920, "highest_NQR_line_MHz": 197}, "In": {"Vzz_1e21_V_per_m2": -25.0, "asymmetry": 0.0, "Vzz_axis": "along c", "isotope": "115In", "quadrupole_coupling_size_MHz": 467, "highest_NQR_line_MHz": 77.9}, "Ge": {"Vzz_1e21_V_per_m2": -20.8, "asymmetry": 0.0, "isotope": "73Ge", "quadrupole_coupling_size_MHz": 98.8, "highest_NQR_line_MHz": 16.5}, "C": {"Vzz_1e21_V_per_m2": 0.18, "asymmetry": 0.0}}}, "ground_state": {"method": "r²SCAN", "program": "dft", "energy_above_hull_meV_per_atom": 32, "magnetic_order": "none"}, "notes_on_the_results": {"notes": ["By Löwdin's projections, In's p orbital along the axis of Vzz holds 1.06 electrons, and the two across it 0.64 each on average. These counts move charge from anions to cations, so they compare only between sites with like neighbours, and to about 0.03 electron. In our tests such counts followed large changes of a gradient, but not always those of about 10%.", "At Hf1, Hf2, Ge and C, a coarser mesh of k-points may change the gradient by up to a quarter, or by 0.04 × 10²¹ V/m² where it is small."]}, "run_times": {"this_property": ["r²SCAN single point with electric field gradients (8 atoms, 3,750 k-points): 26 s on 16 vCPUs (AMD EPYC).", "r²SCAN single point with electric field gradients (8 atoms, 1,805 k-points): 41 s on 4 vCPUs (AMD EPYC).", "r²SCAN single point (8 atoms, 900 k-points): 42 s on 4 vCPUs (AMD EPYC).", "Together these used 12 vCPU-minutes."]}}